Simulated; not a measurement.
{"formula": "Co5AuS8", "space_group": "F-43m", "property": "relaxed structure and formation energy", "method": {"name": "r²SCAN", "program": "dft", "known_error": "On magnetic metals in our tests, it missed measured formation enthalpies by 0.08 eV per atom and volumes by 2% on average. Its competing phases and elements may have used any of our builds. Put on one zero, their energies agreed within 0.13 meV per atom in nine of ten, but about one magnetic run in fifty ended in another state."}, "notes": ["A learned potential took the relaxation's first steps, and DFT finished it. No distortion of lower symmetry was looked for, except any that an order of spins or orbitals brings, so the crystal may be unstable against one.", "The values with spin–orbit coupling rest on a further run, with no atom moved and the spins started along c. All the others leave it out.", "The hull is built from a list of measured and predicted phases of these elements, in the same method. Most of those were relaxed by a learned potential and then loosely by DFT, which in a few left the potential's cell as it was.", "In our tests the cohesive energies of 22 transition metals missed by 0.4 eV per atom on average, and a compound carries its elements' errors in proportion.", "The states at the Fermi level are averaged over about 0.1 eV.", "A label such as Co1 counts that element's sites, in the structure's order.", "The formation energy is relative to ferromagnetic fcc Co (lower in r²SCAN than its usual form), fcc Au and orthorhombic S₈.", "Our list of phases has no other structure of this formula, so none was compared.", "Without a U, r²SCAN can turn an insulating sulfide or selenide with moments into a metal, as r²SCAN did GaV₄S₈ in our tests, though most such metals had no gap in HSE06 either.", "r²SCAN can give a metal moments that are too large, or that the real one lacks, and can choose the wrong order."], "caution": "Some of these results are doubtful; see the notes after them.", "structure": {"cell": {"a": 9.559}, "sites": [["Au", "4a", 0, 0, 0], ["Co", "4c", 0.25, 0.25, 0.25], ["Co", "16e", 0.6257, 0.6257, 0.6257], ["S", "16e", 0.3865, 0.3865, 0.3865], ["S", "16e", 0.8572, 0.8572, 0.8572]], "relaxed_in": "r²SCAN", "before_relaxation": {"source": "a guess, made by putting other elements into a known structure and scaling its cell", "space_group": "F-43m", "cell": {"a": 9.516}, "sites": [["Au", "4a", 0, 0, 0], ["Co", "4c", 0.25, 0.25, 0.25], ["Co", "16e", 0.6256, 0.6256, 0.6256], ["S", "16e", 0.3825, 0.3825, 0.3825], ["S", "16e", 0.8623, 0.8623, 0.8623]]}}, "values": {"formation_energy_eV_per_atom": -0.455, "energy_above_hull_meV_per_atom": 40, "cohesive_energy_eV_per_atom": 4.08, "band_gap_eV": 0.0, "states_at_fermi_level_per_eV_per_atom": 0.29, "unenhanced_sommerfeld_coefficient_mJ_per_K2_per_mol_of_atoms": 0.69, "density_g_per_cm3": 5.69, "volume_Å3_per_atom": 15.6, "magnetic_order": "ferromagnetic", "kind_of_order_is_decided_in_this_method": true, "net_moment_μB_per_formula_unit": 2.0, "formation_energy_with_spin_orbit_eV_per_atom": -0.458, "band_gap_with_spin_orbit_eV": 0.0, "states_at_fermi_level_with_spin_orbit_per_eV_per_atom": 0.3, "dimensions_of_bonding": 3, "is_polar": false, "nearest_neighbours_Å": {"Co–S": 2.23, "Au–S": 2.36}, "neighbours": {"Au": "4 S at 2.36 Å [AuS₄ tetrahedron]", "Co1": "4 S at 2.26 Å [CoS₄ tetrahedron]", "Co2": "6 S (3 at 2.23 and 3 at 2.29 Å) [CoS₆ octahedron, angles 81 to 97°]", "S1": "4 Co (1 at 2.26 and 3 at 2.29 Å)", "S2": "3 Co at 2.23 Å and 1 Au at 2.36 Å"}, "shortest_distances_of_other_pairs_Å": {"Co–Co": 3.36, "Au–Co": 3.96}, "lowest_mixture_of_other_formulas": [{"formula": "Co3S4", "space_group": "Fd-3m", "share_of_atoms": 0.5, "formation_energy_eV_per_atom": -0.541, "structure_is_from": "the Materials Project"}, {"formula": "CoAuS2", "space_group": "R-3m", "share_of_atoms": 0.286, "formation_energy_eV_per_atom": -0.441, "structure_is_from": "OQMD"}, {"formula": "CoS2", "space_group": "Pa-3", "share_of_atoms": 0.214, "formation_energy_eV_per_atom": -0.46, "structure_is_from": "the Materials Project"}], "energy_above_that_mixture_meV_per_atom": 40}, "notes_on_the_results": {"notes": ["Through its 4 S, Au shares corners with 12 Co. Through its 4 S, Co1 shares corners with 12 Co (Co–S–Co 121°). Through its 6 S, Co2 shares edges with 6 Co, and corners with 3 Au and 3 Co (Co–S–Co 121°).", "The Co ions lie on a symmetry axis and, by a rough count from the net moment, may have their d level partly filled. Uniform strains that split it led to no clearly lower state, but no run started from a Jahn–Teller distortion that alternates from ion to ion. So r²SCAN could have missed a gap that needs such a distortion, or an order of the orbitals or charges."]}, "run_times": {"relaxation_and_ground_state": ["The learned potential PET-OMat, first guess at the structure, which DFT may not use (14 atoms): 10 s on 4 vCPUs (AMD EPYC).", "r²SCAN single point, 19 runs (14 atoms): from 9 s (6×6×6 k-mesh, light settings) to 37 s (432 k-points, spin-polarised) on 4 vCPUs (AMD EPYC), summing to 6.6 min.", "r²SCAN single point, 13 runs (spin-polarised): from 16 s (14 atoms, 8×8×8 k-mesh) to 1.8 min (56 atoms, 128 k-points) on 16 vCPUs (AMD EPYC), summing to 10 min.", "r²SCAN relaxation (14 atoms, 6×6×6 k-mesh, spin-polarised, 5 steps): 18 s on 16 vCPUs (AMD EPYC).", "r²SCAN single point with band energies, 2 runs (14 atoms, 8×8×8 k-mesh, spin-polarised): 13 s (bands at 7 k-points) and 22 s (bands at 45 k-points) on 16 vCPUs (AMD EPYC).", "r²SCAN single point with density of states (14 atoms, 5×5×5 k-mesh, 10×10×10 k-mesh for the density of states, spin-polarised): 16 s on 16 vCPUs (AMD EPYC).", "r²SCAN+SOC single point with density of states (14 atoms, 5×5×5 k-mesh, 10×10×10 k-mesh for the density of states): 3.8 min on 16 vCPUs (AMD EPYC).", "Together these used 4.5 vCPU-hours."]}}